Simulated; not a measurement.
{"formula": "HfNbNi6", "space_group": "P-6m2", "property": "orbital make-up of the electronic states", "method": {"name": "r²SCAN, with Löwdin's projections of the states", "program": "our DFT code", "known_error": "In our tests on 61 crystals, our DFT code and VASP agreed within 0.05 eV on a centre and 1 point on a share nine times in ten, but another choice of orbitals often changes a share by 10 to 60% of itself, and typically moves a centre by 0.1 eV, or by 0.3 for an early metal's d and 0.7 for a metal's p."}, "notes": ["Our DFT code projects the states on free atoms' orbitals, made orthogonal by Löwdin's method, and our own script averages over energy, so counts and shares are approximate.", "A shell's centre is the mean energy of the middle 80% of its filled states, over all its element's atoms, and its marks are the means around their 10% and 90% points. Its count includes its share of the bonds, so a formally empty shell has one too.", "Energies are from the Fermi level, and states are counted down to −12 eV, or −17 for Hf 5d and Nb 4d. A shell may have gaps between its marks, so its centre is a mean and needn't be a level. Weight in a distant band can pull a mark far out, and the centre too.", "Densities of states are of both spins, and are converged to about 5%, except beside narrow peaks and in dips. Those at the Fermi level are averaged over about 0.1 eV, so beside a steep edge they take in its tail.", "The rest of the states lies in shells that aren't named, such as most elements' outer s, or in no orbital, as between the atoms. Most metals' empty p shells aren't projected on, so their neighbours' counts and shares take in part of that weight.", "These states are calculated without spin–orbit coupling, which would split Hf 5d."], "values": {"filled_shells": {"Hf 5d": {"electrons_per_atom": 3.3, "centre_eV": -3.37, "lower_mark_eV": -5.2, "upper_mark_eV": -1.3}, "Nb 4d": {"electrons_per_atom": 4.4, "centre_eV": -3.4, "lower_mark_eV": -5.2, "upper_mark_eV": -1.2}, "Ni 3d": {"electrons_per_atom": 8.8, "centre_eV": -2.35, "lower_mark_eV": -4.0, "upper_mark_eV": -1.0}}, "states_at_the_fermi_level_per_eV_per_atom": 0.52, "mean_states_per_eV_per_atom_in_ranges_from_the_fermi_level": {"−1.5 to 0 eV": 1.15, "−0.3 to 0 eV": 0.47, "0 to 0.3 eV": 0.51, "0 to 1.5 eV": 0.75}, "shares_at_the_fermi_level_percent": {"Ni 3d": 56, "Nb 4d": 23, "Hf 5d": 7, "the rest": 14}, "states_at_the_fermi_level_per_eV_per_atom_of_its_element": {"Hf 5d": 0.29, "Nb 4d": 0.94, "Ni 3d": 0.39}}, "structure": {"cell": {"a": 5.159, "c": 4.269}, "sites": [["Hf", "1a", 0, 0, 0], ["Nb", "1d", "1/3", "2/3", 0.5], ["Ni", "3j", 0.5049, 0.4951, 0], ["Ni", "3k", 0.8246, 0.1754, 0.5]], "relaxed_in": "r²SCAN", "starting_structure": "a calculated one, made by putting other elements into a structure from the Materials Project or the Crystallography Open Database and relaxing it with the learned potential PET-OMat"}, "ground_state": {"method": "r²SCAN", "program": "our DFT code", "energy_above_hull_meV_per_atom": 17, "magnetic_order": "none"}, "notes_on_the_results": {"notes": ["Within 1.5 eV of the Fermi level the density of states, per eV and atom and averaged over about 0.1 eV, is highest (2.71) at −1.45 eV. It stays above half of that from −2.73 to −1.12 eV, which reaches beyond those 1.5 eV. Within 1.5 eV of the Fermi level it is lowest (0.090) at −0.40 eV."]}, "run_times": {"this_property": ["Our DFT code, r²SCAN single point with density of states (8 atoms, 8×8×8 k-mesh, 15×15×15 k-mesh for the density of states): 82 s on 4 vCPUs (AMD EPYC)."]}}